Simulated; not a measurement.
{"formula": "MgSnAsP", "space_group": "I2_12_12_1", "property": "point defect", "of": {"defect": "As on P's site"}, "method": {"name": "r²SCAN+rVV10 supercell at one k-point, searched from several starting structures in PBEsol, corrected for its size, and set against HSE06's band edges", "program": "VASP 6.6.1, with our DFT code for the band edges and the permittivity, and pydefect 0.10.1 for the correction", "known_error": "This sort of defect wasn't checked systematically, but donors' levels deeper than 0.1 eV were 0.4 eV from measured ones on average, and anion vacancies' 0.6 eV; formation energies were 0.5 eV off for Schottky and Frenkel pairs, nearly all in halides, and a like calculation of neutral oxygen vacancies was 0.8 eV off."}, "notes": ["Charges from +2 to −2 were calculated, in a supercell of 48 atoms whose images lie 11.1 Å apart. There, at one mean-value k-point, away from Γ, VASP relaxed 17 defect structures with PBEsol, and then, with r²SCAN+rVV10, the best at each charge that the defect held. A relaxation stops, often at its first step in the second functional, once it is predicted to gain under 4 meV more in the first or 8 meV in the second, and that gain is counted. One that runs out of steps may have up to 50 meV left. The size correction (after Kumagai and Oba) uses a static permittivity of 10.9 to 11.8 by axis.", "An electron that might trap itself beside it wasn't sought. Only the nearest neighbours are listed, so longer bonds may be left out.", "The remaining notes are on the crystal's structure and ground state.", "The gap in r²SCAN+rVV10 is typically 20 to 30% too narrow, by our tests."], "caution": "Some of these results are doubtful; see the notes after them.", "structure": {"cell": {"a": 5.934, "b": 6.011, "c": 11.674}, "sites": [["Mg", "4c", 0, 0.25, 0.1169], ["Sn", "4c", 0, 0.25, 0.6235], ["As", "4a", 0.7562, 0, 0.25], ["P", "4b", 0.25, 0.9916, 0]], "relaxed_in": "r²SCAN+rVV10", "starting_structure": "a calculated one from the Open Quantum Materials Database"}, "values": {"host_band_gap_eV": 1.71, "stable_charges": [0], "transition_levels": [], "formation_energy_with_fermi_level_at_valence_band_top_eV": {"+2": 0.81, "0": -0.05}, "formation_energy_with_fermi_level_in_mid_gap_eV": -0.05, "growth_for_these_energies": {"favours_the_defect": "most", "chemical_potentials_from_elements_at_0_K_eV": {"As": -0.18, "P": -0.19}, "in_equilibrium_with": ["solid MgSnAs₂ from the Materials Project"]}}, "ground_state": {"method": "r²SCAN+rVV10", "program": "our DFT code", "energy_above_hull_meV_per_atom": 3, "magnetic_order": "none"}, "notes_on_the_results": {"notes": ["Aligned by the mean electrostatic potential, HSE06's valence-band top lies 0.22 eV below r²SCAN+rVV10's, and its conduction-band bottom 0.11 eV above r²SCAN+rVV10's, whose gap is 1.38 eV with the supercell's settings. These values leave out spin–orbit coupling, which narrows the ground state's gap by 0.04 eV. Unless it is said below, a deep level stays put while those edges move, so its depth changes by that edge's shift.", "The defect is neutral at every Fermi level, with no level in the gap. No positive state was found to be stable in the gap (though the crossing (+2/0) lies only 0.43 eV inside the valence band).", "At a charge of 0, it has 2 Sn at 2.60 Å and 2 Mg at 2.61 Å, where P had 2 Sn at 2.53 Å and 2 Mg at 2.54 Å.", "These energies put the crystal 3 meV per atom above its competing phases of other formulas, which is within the functional's error, so it is taken as level with them, which narrows the chemical potentials' range or fixes them.", "With the Fermi level at the valence-band top, the formation energy is 4.73 eV at a charge of −2. By these runs that charge is never stable, and in a larger cell the defect may not keep it.", "When neutral it costs about nothing, so it mixes freely with the host."]}, "run_times": {"this_property": ["Our DFT code, r²SCAN single point, 2 runs (8 atoms): 4 s (48 k-points) and 14 s (200 k-points) on 4 vCPUs.", "Our DFT code, r²SCAN single point with band energies, 3 runs (8 atoms): from 5 s (5×5×5 k-mesh, bands at 4 k-points) to 22 s (48 k-points, bands at 76 k-points) on 4 vCPUs, summing to 41 s.", "Our DFT code, HSE06 single point with band energies (8 atoms, 75 k-points, bands at 3 k-points): 69 s on 16 vCPUs (AMD EPYC).", "Our DFT code, r²SCAN DFPT Γ-point phonons, permittivity and Born charges with their ground state (8 atoms, 135 k-points, 540-point k-mesh for the density and further k-points of its own for the field's response): 82 s on 16 vCPUs (AMD EPYC).", "pydefect, finite-size charge corrections, 16 runs: 2 to 3 s each on 4 vCPUs, summing to 36 s.", "Its runs, timed or not, include those on the perfect crystal, and any on an element, but not those behind its hull of competing phases."]}}